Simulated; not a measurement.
{"title": "HF breaking the Si–O back bond of (*O)₂SiF₂, with iPrOH as the proton's relay, on amorphous SiO₂ with 4.1 OH per nm² (after 1 HF), at site 1", "sort": "cleavage of a back bond", "process": "chemical etching, by neutral molecules or atoms in a vacuum, with no ions, light or solvent", "equation": "(*O)₂SiF₂ + HF(g) + iPrOH(g) → (*O)SiF₃ + *OH + CH₃(CH(CH₃)(OH))(g)", "notation": "A star marks an atom that is bound to the rest of the solid, a dot a dangling bond, and (g) one molecule or atom in the gas.", "surface": "amorphous SiO₂ with 4.1 OH per nm². On the reacting Si atom, F took the place of OH. The surface had already been through (*O)₃SiF + HF(g) → (*O)₂SiF₂ + *OH. Each earlier step gave the lowest such product that a search found, whatever its barrier. The values are those of this slab's site 1 alone, and a glass's other sites can differ widely, even with the same formula.", "molecules": ["HF, hydrogen fluoride", "iPrOH, isopropanol"], "series": [{"series": "A molecule breaks one of a surface atom's bonds (the etchant: HF; the surface: amorphous SiO₂ with 4.1 OH per nm²; the site: 1; the bond: to *O (a back bond); the atom's end groups: F₂; the atom's bonds to the solid: 2; the earlier steps: 1 × HF)", "what_changes": "the proton's relay", "here": "iPrOH"}, {"series": "A molecule breaks one of a surface atom's bonds (the etchant: HF; the proton's relay: iPrOH; the atom's end groups: F₂; the atom's bonds to the solid: 2; the earlier steps: 1 × HF; the kind of bond: one to the solid)", "what_changes": "the surface and its site", "here": "amorphous SiO₂ with 4.1 OH per nm²; site 1; (*O)₂SiF₂; bond to *O (a back bond)"}, {"series": "A molecule breaks one of a surface atom's bonds (the etchant: HF; the proton's relay: iPrOH; the surface: amorphous SiO₂ with 4.1 OH per nm²; the site: 1; the atom's end groups at first: F; the kind of bond: one to the solid; the earlier steps' gas: HF)", "what_changes": "the number of earlier steps on that atom", "here": "1, (*O)₂SiF₂, bond to *O (a back bond)"}], "method": {"slab": "The slab was cut from a glass that the learned potential PET-MAD-S 1.6 quenched from the melt, and that r²SCAN+rVV10 relaxed to zero stress. Its lower part is held, and the cut bonds there are capped with H or OH. That potential chose which silanols to condense, and annealed the top, and r²SCAN+rVV10 then chose among several forms. For this record DFT relaxed all but the 34 held atoms of the slab's 102 (Si₂₉H₁₂O₅₉F₂), in a periodic cell of 12.05 by 12.04 Å at 91° (1.45 nm²) that is 25 Å high. The cell's sides and the held atoms' places were set beforehand, with our DFT code, another plane-wave PAW code.", "dft": "Plane-wave PAW DFT in VASP 6.6.1, with a cutoff of 500 eV, the Γ point alone, Gaussian smearing of 0.01 eV and a dipole correction. Each gas is one molecule in a box, at the same cutoff. The PAW datasets are VASP's C_GW_new, F_GW_new, H_GW, O_GW_new and Si, whose projectors are applied in real space on slabs. Structures were converged on r²SCAN+rVV10's own forces, to 0.03 eV/Å unless a doubt says otherwise, by our optimiser, in which a learned potential only chooses the next point. Each energy is then a single point from a fresh start, with its total moment held at a whole number. Where a closed shell on a slab had orbitals that polarise easily, or a narrow gap, a start with opposed moments was tried too, and a triplet if that won, if the gap was narrow or, in r²SCAN+rVV10, if one atom had filled and empty levels close together. A molecule with a small gap was tried at other total moments. Other methods began from r²SCAN+rVV10's moments, and on a slab kept an open shell's total. The lowest state is given, and that search can miss a lower one. The values in HSE06-D3(BJ), rev-vdW-DF2 and RPBE are such single points on r²SCAN+rVV10's structures, and not those methods' own minima or saddles. RPBE has no dispersion term, so can put a state that dispersion binds, as it does a large adsorbed molecule, far too high. Short launches in RPBE start each run, seed its spins, and print the charges of r²SCAN+rVV10's orbitals, which they then hold still. Their energies and forces, of which VASP can warn, aren't used. HSE06's exact exchange is on VASP's coarser grid (PRECFOCK = Fast), which by an estimate puts about 1% of such cases off by 0.02 to 0.05 eV, or over 10% of a small value.", "search": "Paths were searched with the potential PET-MAD (PET-MAD-S 1.6, learned from r²SCAN without spin), with D3(BJ) added. From 2 choices of reacting atoms it relaxed 179 poses with the bonds half made, tried to climb from 27 of them to saddles, and drove the bonds from 16 other starts, and found 9 paths, repeats included. 4 of the lowest paths were then tried in DFT. The record gives one that runs downhill from the gas if there is one, and otherwise the lowest, preferring those without side reactions. Each saddle has a negative curvature in DFT, and was followed down on both sides. A lower path, or another reaction altogether, may exist. Any barrier between the gas and the path's start wasn't searched for in DFT. Beside those counts, a second search from 40 new starts, with another learned potential, offered DFT two further paths. The lowest product was also sought by a second search, from new starts. Adsorbed forms were then sought again, by 236 relaxations on PET-MAD, this time also keeping those in which a proton passes to a base. DFT relaxed 2 of the new forms, which gave the adsorbed complex.", "clusters": "A value “on a cluster” is the slab's in HSE06-D3(BJ), plus the named method's less HSE06-D3(BJ)'s on C3H13F3O3Si2, which is cut from each structure around the reacting atoms, with H on its 4 cut bonds. A gas is its own cluster. Those runs are PySCF's, all-electron and scalar-relativistic (X2C), with density fitting and no counterpoise correction. The functionals are in x2c-TZVPPall with added diffuse functions, and the VV10 and rVV10 terms are evaluated on densities that were converged without them. CCSD(T) is on restricted Hartree–Fock orbitals in x2c-TZVPPall, with a frozen core, and without the empty natural orbitals that MP2 and HSE06 hardly fill. MP2 adds those orbitals and the step to x2c-QZVPPall with diffuse functions, without extrapolating. Whatever the cluster leaves out, such as most of a molecule's binding by dispersion, stays the hybrid's. As a test of the cut, the change from r²SCAN+rVV10 to HSE06-D3(BJ) in the barrier differs by 0.03 eV between cluster and slab, or 5% of that value. In six steps of deposition, ωB97M-V's values on a cluster lay a mean 0.07 eV (6%) from its values on the whole slab in our DFT code, mostly binding more, and 0.19 eV (25%) for one adsorption.", "zero_point_terms": "They are harmonic, from the vibrations of 20 atoms at and around the reacting bonds, with all the others held. DFT's are from central differences of 0.03 Å, which soften the turning of an X–H, so that a free H₂'s or HF's reads up to about 200i cm⁻¹. "}, "known_errors": ["Where 17 saddles from the same search were set against experiments, mostly for small molecules on silicon and metals, r²SCAN+rVV10's energy from the gas was off by 0.38 eV on average (70% of their mean size), and too low in 16. Against seven measured activation energies of eliminations from silanes, halodisilanes and germanes in the gas, r²SCAN+rVV10 with zero-point terms was off by 0.18 eV on average (8%), and missed our mark on the changes between like reactions (0.28 eV off, or about 100% of their mean size). On those molecules ωB97M-V (7%) and CCSD(T) (5%) met our marks. The highest step of one atom's removal didn't predict the measured activation energies of eight whole etches of Si and SiO₂, and missed our mark. Three of those, all by halogens or their atoms, had a stage for which no path to a stable product was found, and the other five were off by 0.8 eV on average (about 80%). These checks, and any counts of repeated searches, are from calculations in our DFT code, another code. The quickest 26 of 28 steps that were searched afresh in both codes had the same sort of outcome, though in one a search found only a part of the path. Their r²SCAN+rVV10 barriers and other energies differed by a mean 0.018 eV (under 2%), and by at most 0.05 eV but for two reaction energies (0.13 and 0.28 eV), whose searches probably found different products. The other 2 weren't compared.", "In a random 44 steps with a whole barrier, a harder search from another seed moved that by a mean 0.04 eV (3%), and lowered no highest saddle by over 0.05 eV, but in two it found only a barrier 0.3 or 0.5 eV (5 or 48%) higher. Of eight with a partial or stray path, it lowered one by 1.05 eV (75% of those barriers' mean). Of 11 with no barrier, it gave a saddle in one. ", "Energies are electronic ones, extrapolated to no smearing, with no zero-point, thermal or entropy terms and no spin–orbit coupling. They hold for this slab and coverage, and the slab's size wasn't varied for this case.", "A lower adsorbed form may still lie nearby. ", "A surface that earlier steps prepared may not be in its lowest form. "], "doubts": ["This is one patch of 1.5 nm² of one glass, whose sites differ from each other and from other patches'. It has strained small rings, and hollows about 5 Å deep."], "reacting_bonds": {"mechanism_searched": "The reacting Si atom gains F, and the O atom from which it parts gains H. The proton goes by way of iPrOH, which takes it and gives up one of its own.", "site_and_mechanism": "by a relay", "bonds_to_form": ["Si74–F103", "O108–H104", "O77–H116"], "bonds_to_break": ["F103–H104", "O108–H116", "Si74–O77"]}, "outcome": "Three saddles were found on the path. The step's largest rise is from the adsorbed complex to the products apart.", "values": [{"quantity": "barrier", "definition": "The energy of saddle 1 less that of the adsorbed complex. It's the path's largest rise from a minimum to a later saddle. The path itself starts 0.27 eV above the latter, and no barrier between those two was calculated.", "eV": {"r²SCAN+rVV10": 0.59, "CCSD(T) on a cluster": 0.71, "HSE06-D3(BJ)": 0.69, "rev-vdW-DF2": 0.65, "RPBE": 0.87, "ωB97M-V on a cluster": 0.63}, "agreement": "The slab's 3 methods with dispersion span 0.10 eV, or 17% of r²SCAN+rVV10's value.", "zero_point_term_to_add_eV": {"r²SCAN+rVV10": -0.05}}, {"quantity": "saddle's energy from the gas", "definition": "The energy of saddle 1 less that of the reactants apart. It's negative where the saddle lies below the gas's level.", "eV": {"r²SCAN+rVV10": -1.15, "CCSD(T) on a cluster": -0.84, "HSE06-D3(BJ)": -0.94, "rev-vdW-DF2": -1.0, "RPBE": 0.45, "ωB97M-V on a cluster": -0.96}, "agreement": "The slab's 3 methods with dispersion agree on the sign, and span 0.21 eV, or 18% of r²SCAN+rVV10's value. RPBE, without dispersion, has the opposite sign to r²SCAN+rVV10.", "zero_point_term_to_add_eV": {"r²SCAN+rVV10": 0.11}}, {"quantity": "reverse barrier", "definition": "The energy of saddle 1 less that of the path's end. It's the largest such rise on the way back from the path's end.", "eV": {"r²SCAN+rVV10": 0.22, "CCSD(T) on a cluster": 0.38, "HSE06-D3(BJ)": 0.31, "rev-vdW-DF2": 0.27, "RPBE": 0.81, "ωB97M-V on a cluster": 0.31}, "agreement": "The slab's 3 methods with dispersion span 0.09 eV, or 41% of r²SCAN+rVV10's value.", "zero_point_term_to_add_eV": {"r²SCAN+rVV10": -0.03}}, {"quantity": "largest rise", "definition": "Each method's own largest rise from one state to a later one, between the reactants and the products, among the states that it calculated. In r²SCAN+rVV10 it's from the adsorbed complex to the products apart.", "eV": {"r²SCAN+rVV10": 1.08, "CCSD(T) on a cluster": 1.0, "HSE06-D3(BJ)": 1.08, "rev-vdW-DF2": 1.06, "RPBE": 0.87, "ωB97M-V on a cluster": 1.01}, "agreement": "The slab's 3 methods with dispersion span 0.02 eV, or 2% of r²SCAN+rVV10's value.", "zero_point_term_to_add_eV": {"r²SCAN+rVV10": -0.06}}, {"quantity": "adsorption energy", "definition": "The energy of the adsorbed complex less that of the reactants apart. It's negative where the gas binds, before it reacts. Only places near the reacting sites were searched.", "eV": {"r²SCAN+rVV10": -1.74, "CCSD(T) on a cluster": -1.56, "HSE06-D3(BJ)": -1.63, "rev-vdW-DF2": -1.65, "RPBE": -0.42, "ωB97M-V on a cluster": -1.59}, "agreement": "The slab's 3 methods with dispersion agree on the sign, and span 0.11 eV, or 6% of r²SCAN+rVV10's value. RPBE, without dispersion, has the same sign as r²SCAN+rVV10.", "zero_point_term_to_add_eV": {"r²SCAN+rVV10": 0.16}}, {"quantity": "reaction energy", "definition": "The energy of the products apart less that of the reactants apart. It's negative where the step releases energy. The surface after was relaxed from this path's end, and may not be in its lowest form.", "eV": {"r²SCAN+rVV10": -0.66, "CCSD(T) on a cluster": -0.55, "HSE06-D3(BJ)": -0.55, "rev-vdW-DF2": -0.59, "RPBE": -0.45, "ωB97M-V on a cluster": -0.58}, "agreement": "The slab's 3 methods with dispersion agree on the sign, and span 0.11 eV, or 17% of r²SCAN+rVV10's value. RPBE, without dispersion, has the same sign as r²SCAN+rVV10.", "zero_point_term_to_add_eV": {"r²SCAN+rVV10": 0.1}}, {"quantity": "reaction energy before anything leaves", "definition": "The energy of the path's end less that of the reactants apart.", "eV": {"r²SCAN+rVV10": -1.36, "CCSD(T) on a cluster": -1.23, "HSE06-D3(BJ)": -1.25, "rev-vdW-DF2": -1.27, "RPBE": -0.36, "ωB97M-V on a cluster": -1.27}, "agreement": "The slab's 3 methods with dispersion agree on the sign, and span 0.11 eV, or 8% of r²SCAN+rVV10's value. RPBE, without dispersion, has the same sign as r²SCAN+rVV10.", "zero_point_term_to_add_eV": {"r²SCAN+rVV10": 0.13}}, {"quantity": "desorption energy of what leaves", "definition": "The energy of the products apart less that of the path's end. It includes the surface's relaxation afterwards, and no barrier to it was searched for.", "eV": {"r²SCAN+rVV10": 0.7, "CCSD(T) on a cluster": 0.67, "HSE06-D3(BJ)": 0.7, "rev-vdW-DF2": 0.67, "RPBE": -0.09, "ωB97M-V on a cluster": 0.68}, "agreement": "The slab's 3 methods with dispersion agree on the sign, and span 0.03 eV, or 4% of r²SCAN+rVV10's value. RPBE, without dispersion, has the opposite sign to r²SCAN+rVV10.", "zero_point_term_to_add_eV": {"r²SCAN+rVV10": -0.04}}], "rate_constants": {"about": "log₁₀ of rates in s⁻¹ over one saddle at one site, by harmonic transition-state theory. Each takes its method's energies, and r²SCAN+rVV10's quantum vibrations of the atoms that the zero-point terms cover, with those under 50 cm⁻¹ raised to that. The spread is that of the methods with dispersion. It isn't the whole error, since tunnelling, other paths, anharmonic motion and the other atoms' entropy are left out. None is given where a barrier is too low for the theory, or from a molecule that the method binds by under 3kT. They haven't been checked against measurements, and aren't rates of growth or etching.", "tables": [{"of": "From the adsorbed complex over saddle 1. The molecule can desorb instead, so this doesn't rank gases by how readily they react. The products lie above this saddle, so the whole step can be far slower.", "rates": [{"celsius": 25, "log10_per_second": {"r²SCAN+rVV10": 3.4, "CCSD(T) on a cluster": 1.4, "HSE06-D3(BJ)": 1.9, "rev-vdW-DF2": 2.4, "RPBE": -1.3, "ωB97M-V on a cluster": 2.8}, "spread_in_decades": 2.0}, {"celsius": 250, "log10_per_second": {"r²SCAN+rVV10": 7.5, "CCSD(T) on a cluster": 6.3, "HSE06-D3(BJ)": 6.6, "rev-vdW-DF2": 6.9, "RPBE": 4.8, "ωB97M-V on a cluster": 7.1}, "spread_in_decades": 1.2}, {"celsius": 600, "log10_per_second": {"r²SCAN+rVV10": 9.6, "CCSD(T) on a cluster": 8.9, "HSE06-D3(BJ)": 9.1, "rev-vdW-DF2": 9.3, "RPBE": 8.0, "ωB97M-V on a cluster": 9.4}, "spread_in_decades": 0.7}]}, {"of": "Backwards from the path's end over saddle 1. The molecule can desorb instead, so this doesn't rank gases by how readily they react.", "rates": [{"celsius": 25, "log10_per_second": {"r²SCAN+rVV10": 8.7, "CCSD(T) on a cluster": 5.9, "HSE06-D3(BJ)": 7.1, "rev-vdW-DF2": 7.8, "RPBE": null, "ωB97M-V on a cluster": 7.2}, "spread_in_decades": 2.8}, {"celsius": 250, "log10_per_second": {"r²SCAN+rVV10": 10.0, "CCSD(T) on a cluster": 8.4, "HSE06-D3(BJ)": 9.1, "rev-vdW-DF2": 9.5, "RPBE": null, "ωB97M-V on a cluster": 9.1}, "spread_in_decades": 1.6}, {"celsius": 600, "log10_per_second": {"r²SCAN+rVV10": 10.7, "CCSD(T) on a cluster": 9.7, "HSE06-D3(BJ)": 10.1, "rev-vdW-DF2": 10.4, "RPBE": null, "ωB97M-V on a cluster": 10.1}, "spread_in_decades": 1.0}]}]}, "notes": ["Where two minima follow each other on the path, the saddle between them wasn't located. They can differ in conformation or in bonding.", "A separate search over sites and conformers found no product of this equation alone that lies more than 0.05 eV below this path's."], "states": {"about": "All of these are r²SCAN+rVV10's, unless a key names another method. An atom's number is its place in the cell, and a bonded neighbour is any atom within about 1.3 times the sum of the covalent radii, which at a saddle can be a mere contact. Energies count from the surface before the step, with any arriving gas far away. An imaginary wavenumber is from DFT's curvature along a direction that the optimiser's model gave, so its size is roughly a lower limit. Stiff vibrations are the harmonic ones above 1300 cm⁻¹, of the atoms around the reacting bonds alone. A slab's gap and edges are those of the whole thin slab at its k-points, surface states and underside included, so they aren't the material's own. Where a molecule has no bound empty level, its LUMO is a state of its box. The dipole is the whole cell's, and is positive where its positive end is on top. Bader's charges are from VASP's smooth valence density, in basins that critic2 found, and in tests lay up to 0.23 e from those of our DFT code (about 6% of Si's, and 10% of H's). ", "in_order": [{"state": "the surface before the step", "is": "a minimum", "lengths_Å": {"Si74–O77": 1.61}, "bonded_neighbours_Å": {"Si74": "F100 1.57, F101 1.58, O78 1.60, O77 1.61", "O77": "Si74 1.61, Si69 1.62"}, "bader_charges_e": {"Si74": 3.27, "O77": -1.62}, "gap_eV": {"r²SCAN+rVV10": 6.33, "HSE06-D3(BJ)": 7.42}, "band_edges_from_the_vacuum_eV": {"r²SCAN+rVV10": {"highest_filled": -8.03, "lowest_empty": -1.7}, "HSE06-D3(BJ)": {"highest_filled": -8.96, "lowest_empty": -1.54}}, "dipole_e_Å": -0.29, "angles_deg": {"Si74–O77–Si69": 133}}, {"state": "the first arriving gas", "is": "a molecule of HF", "lengths_Å": {"F103–H104": 0.92}, "stiff_vibrations_per_cm": [4055], "bonded_neighbours_Å": {"F103": "H104 0.92", "H104": "F103 0.92"}, "bader_charges_e": {"F103": -0.77, "H104": 0.77}, "homo_lumo_gap_eV": {"r²SCAN+rVV10": 9.72, "HSE06-D3(BJ)": 10.73}}, {"state": "the second arriving gas", "is": "a molecule of C₃H₈O", "lengths_Å": {"O108–H116": 0.96}, "bonded_neighbours_Å": {"O108": "H116 0.96, C106 1.43", "H116": "O108 0.96"}, "bader_charges_e": {"O108": -1.18, "H116": 0.61}, "homo_lumo_gap_eV": {"r²SCAN+rVV10": 6.25, "HSE06-D3(BJ)": 6.87}}, {"state": "the adsorbed complex", "is": "a minimum off the path, the lowest that was found with the gas whole, which may lie at another site", "energy_eV": -1.74, "lengths_Å": {"O108–H104": 1.5, "F103–H104": 0.98, "O108–H116": 0.97, "F103–H95": 1.65, "O108–H102": 1.89}, "bonded_neighbours_Å": {"H95": "O94 0.98", "H102": "O63 0.97", "F103": "H104 0.98", "H104": "F103 0.98", "O108": "H116 0.97, C106 1.48", "H116": "O108 0.97"}, "bader_charges_e": {"H95": 0.71, "H102": 0.69, "F103": -0.83, "H104": 0.77, "O108": -1.21, "H116": 0.66, "sum over the atoms from the gas": 0.03}, "gap_eV": {"r²SCAN+rVV10": 6.29, "HSE06-D3(BJ)": 7.44}, "dipole_e_Å": -0.52}, {"state": "the path's start", "is": "a minimum", "energy_eV": -1.47, "lengths_Å": {"Si74–F103": 4.1, "O108–H104": 1.46, "O77–H116": 2.97, "F103–H104": 0.99, "O108–H116": 0.97, "Si74–O77": 1.61}}, {"state": "saddle 1", "is": "a saddle", "energy_eV": -1.15, "lengths_Å": {"Si74–F103": 2.19, "O108–H104": 1.29, "O77–H116": 2.49, "F103–H104": 1.06, "O108–H116": 0.97, "Si74–O77": 1.63}, "angles_deg": {"H104–F103–Si74": 112, "O77–Si74–F103": 82, "F103–H104–O108": 177, "H116–O108–H104": 110, "O108–H116–O77": 108, "Si74–O77–H116": 124}, "bonded_neighbours_Å": {"Si74": "F100 1.57, F101 1.58, F103 2.19, O77 1.63, O78 1.66", "O77": "Si69 1.62, Si74 1.63", "F103": "H104 1.06, Si74 2.19", "H104": "F103 1.06", "O108": "H116 0.97, C106 1.47", "H116": "O108 0.97"}, "bader_charges_e": {"Si74": 3.27, "O77": -1.62, "F103": -0.8, "H104": 0.73, "O108": -1.21, "H116": 0.68}, "gap_eV": {"r²SCAN+rVV10": 6.27, "HSE06-D3(BJ)": 7.45}, "dipole_e_Å": -0.66}, {"state": "intermediate 1", "is": "a minimum", "energy_eV": -1.23, "lengths_Å": {"Si74–F103": 1.78, "O108–H104": 1.07, "O77–H116": 2.39, "F103–H104": 1.33, "O108–H116": 0.98, "Si74–O77": 1.66}}, {"state": "intermediate 2", "is": "a minimum", "energy_eV": -1.25, "lengths_Å": {"Si74–F103": 1.77, "O108–H104": 1.05, "O77–H116": 2.38, "F103–H104": 1.38, "O108–H116": 0.98, "Si74–O77": 1.67}}, {"state": "saddle 2", "is": "a saddle", "energy_eV": -1.19, "lengths_Å": {"Si74–F103": 1.74, "O108–H104": 1.01, "O77–H116": 1.71, "F103–H104": 1.51, "O108–H116": 1.0, "Si74–O77": 1.71}, "angles_deg": {"H104–F103–Si74": 122, "O77–Si74–F103": 87, "F103–H104–O108": 150, "H116–O108–H104": 97, "O108–H116–O77": 143, "Si74–O77–H116": 118}, "bonded_neighbours_Å": {"Si74": "F100 1.59, F101 1.65, F103 1.74, O78 1.70, O77 1.71", "O77": "Si69 1.63, Si74 1.71", "F103": "Si74 1.74", "H104": "O108 1.01", "O108": "H116 1.00, H104 1.01, C106 1.52", "H116": "O108 1.00"}, "bader_charges_e": {"Si74": 3.29, "O77": -1.6, "F103": -0.84, "H104": 0.73, "O108": -1.23, "H116": 0.7}, "gap_eV": {"r²SCAN+rVV10": 6.24, "HSE06-D3(BJ)": 7.4}, "dipole_e_Å": -0.39}, {"state": "intermediate 3", "is": "a minimum", "energy_eV": -1.31, "lengths_Å": {"Si74–F103": 1.61, "O108–H104": 0.96, "O77–H116": 1.04, "F103–H104": 2.76, "O108–H116": 1.48, "Si74–O77": 1.96}}, {"state": "saddle 3", "is": "a saddle", "energy_eV": -1.29, "lengths_Å": {"Si74–F103": 1.59, "O108–H104": 0.96, "O77–H116": 1.01, "F103–H104": 2.96, "O108–H116": 1.57, "Si74–O77": 2.21}, "angles_deg": {"H104–F103–Si74": 112, "O77–Si74–F103": 79, "F103–H104–O108": 83, "H116–O108–H104": 116, "O108–H116–O77": 170, "Si74–O77–H116": 111}, "bonded_neighbours_Å": {"Si74": "F100 1.57, F103 1.59, F101 1.61, O78 1.62, O77 2.21", "O77": "H116 1.01, Si69 1.63, Si74 2.21", "F103": "Si74 1.59", "H104": "O108 0.96", "O108": "H104 0.96, C106 1.45", "H116": "O77 1.01"}, "bader_charges_e": {"Si74": 3.28, "O77": -1.53, "F103": -0.84, "H104": 0.64, "O108": -1.21, "H116": 0.72}, "gap_eV": {"r²SCAN+rVV10": 5.71, "HSE06-D3(BJ)": 6.79}, "dipole_e_Å": -0.31}, {"state": "the path's end", "is": "a minimum", "energy_eV": -1.36, "lengths_Å": {"Si74–F103": 1.57, "O108–H104": 0.97, "O77–H116": 0.99, "F103–H104": 2.99, "O108–H116": 1.65, "Si74–O77": 2.81}, "bonded_neighbours_Å": {"Si74": "F100 1.56, F103 1.57, F101 1.58, O78 1.59", "O77": "H116 0.99, Si69 1.60", "F103": "Si74 1.57", "H104": "O108 0.97", "O108": "H104 0.97, C106 1.46", "H116": "O77 0.99"}, "bader_charges_e": {"Si74": 3.29, "O77": -1.51, "F103": -0.84, "H104": 0.63, "O108": -1.2, "H116": 0.7}, "gap_eV": {"r²SCAN+rVV10": 5.72, "HSE06-D3(BJ)": 6.74}, "dipole_e_Å": -0.14}, {"state": "the surface after the step", "is": "a minimum", "lengths_Å": {"Si74–F103": 1.57, "O77–H116": 0.97, "Si74–O77": 2.93}, "stiff_vibrations_per_cm": [3570], "bonded_neighbours_Å": {"Si74": "F100 1.56, F103 1.57, F101 1.57, O78 1.60", "O77": "H116 0.97, Si69 1.61", "F103": "Si74 1.57", "H116": "O77 0.97"}, "bader_charges_e": {"Si74": 3.29, "O77": -1.5, "F103": -0.84, "H116": 0.69}, "gap_eV": {"r²SCAN+rVV10": 6.42, "HSE06-D3(BJ)": 7.52}, "band_edges_from_the_vacuum_eV": {"r²SCAN+rVV10": {"highest_filled": -8.32, "lowest_empty": -1.9}, "HSE06-D3(BJ)": {"highest_filled": -9.27, "lowest_empty": -1.75}}, "dipole_e_Å": -0.44}, {"state": "the leaving gas", "is": "a molecule of C₃H₈O", "lengths_Å": {"O108–H104": 0.96}, "bonded_neighbours_Å": {"H104": "O108 0.96", "O108": "H104 0.96, C106 1.43"}, "bader_charges_e": {"H104": 0.61, "O108": -1.18}, "homo_lumo_gap_eV": {"r²SCAN+rVV10": 6.25, "HSE06-D3(BJ)": 6.86}}]}, "structures": {"about": "Positions in Å of the reacting groups and the atoms that hold them, with the vacuum along +z. The minima and saddles are r²SCAN+rVV10's. The slab is periodic in its plane, so two bonded atoms may be printed a cell apart.", "the path's start": "Si69 6.32 -0.99 14.37; Si74 8.04 0.69 16.08; O77 6.88 0.39 15.01; O78 9.48 0.19 15.58; F100 7.72 0.00 17.45; F101 8.08 2.24 16.31; F103 6.57 4.37 17.13; H104 5.94 3.89 16.53; C105 3.62 5.03 16.22; C106 3.78 3.83 15.31; C107 2.69 2.79 15.52; O108 5.07 3.21 15.58; H109 4.39 5.78 16.03; H110 2.64 5.48 16.07; H111 3.70 4.71 17.27; H112 3.78 4.16 14.26; H113 2.85 1.92 14.87; H114 2.70 2.46 16.56; H115 1.72 3.24 15.30; H116 5.52 3.02 14.74", "saddle 1": "Si69 6.29 -0.87 14.40; Si74 8.03 1.14 15.75; O77 6.70 0.59 14.98; O78 9.16 0.02 15.28; F100 7.99 0.96 17.31; F101 8.78 2.45 15.27; F103 6.66 2.79 16.24; H104 5.65 2.53 16.08; C105 3.93 4.49 15.66; C106 3.54 3.10 15.21; C107 2.11 2.73 15.53; O108 4.41 2.17 15.95; H109 4.97 4.72 15.41; H110 3.30 5.22 15.16; H111 3.79 4.60 16.74; H112 3.75 2.97 14.14; H113 1.91 1.70 15.22; H114 1.94 2.82 16.61; H115 1.42 3.40 15.01; H116 4.38 1.29 15.55", "saddle 2": "Si69 6.32 -0.94 14.44; Si74 7.98 1.07 16.01; O77 6.65 0.52 15.08; O78 9.01 -0.02 15.20; F100 7.91 0.38 17.44; F101 9.19 2.19 16.01; F103 6.99 2.42 16.45; H104 5.50 2.42 16.22; C105 4.19 4.30 15.37; C106 3.78 2.89 15.06; C107 2.37 2.55 15.46; O108 4.67 1.97 15.88; H109 5.23 4.49 15.08; H110 3.56 4.99 14.80; H111 4.06 4.52 16.43; H112 3.99 2.63 14.02; H113 2.13 1.50 15.27; H114 2.22 2.76 16.52; H115 1.67 3.16 14.88; H116 5.14 1.25 15.35", "saddle 3": "Si69 6.30 -0.94 14.42; Si74 8.36 0.73 16.57; O77 6.75 0.49 15.08; O78 9.20 0.08 15.35; F100 7.47 -0.24 17.41; F101 9.56 1.01 17.61; F103 7.81 2.22 16.48; H104 4.86 2.32 16.64; C105 4.29 4.49 15.28; C106 3.95 3.03 15.03; C107 2.56 2.66 15.50; O108 4.92 2.18 15.69; H109 5.29 4.72 14.93; H110 3.59 5.14 14.76; H111 4.22 4.72 16.35; H112 4.07 2.80 13.97; H113 2.35 1.60 15.31; H114 2.45 2.85 16.57; H115 1.80 3.26 14.98; H116 6.03 1.18 15.21", "the path's end": "Si69 6.32 -0.88 14.42; Si74 8.87 0.72 16.92; O77 6.81 0.52 15.01; O78 9.51 0.11 15.59; F100 7.82 -0.25 17.57; F101 10.03 0.89 17.98; F103 8.26 2.16 16.76; H104 5.30 2.58 16.71; C105 4.13 4.65 15.42; C106 4.23 3.16 15.15; C107 3.03 2.38 15.64; O108 5.45 2.64 15.75; H109 5.01 5.18 15.04; H110 3.24 5.07 14.94; H111 4.04 4.84 16.50; H112 4.38 2.99 14.08; H113 3.15 1.31 15.46; H114 2.87 2.55 16.71; H115 2.12 2.71 15.12; H116 6.22 1.30 15.17"}, "run_times": ["search for the lowest product with the learned potential PET-MAD and D3(BJ), 3 runs (102 to 116 atoms): 634 to 700 s each on 16 vCPUs (AMD EPYC).", "relaxations with the learned potential PET-MAD and D3(BJ) (102 atoms): 377 s on 8 vCPUs (AMD EPYC).", "search for the step's paths with the learned potential PET-MAD and D3(BJ) (116 atoms): 6,822 s on 16 vCPUs (AMD EPYC).", "starts for a second search with the learned potential PET-MAD and D3(BJ) (116 atoms): 789 s on 8 vCPUs (AMD EPYC).", "searches for saddles and their ends with a learned potential, and not DFT (116 atoms): 131 s on one shared H100.", "single points on a second search's paths with the learned potential PET-MAD and D3(BJ) (116 atoms): 221 s on 4 vCPUs (AMD EPYC).", "first guesses at the step's saddles with the learned potential PET-MAD and D3(BJ) (104 atoms): 471 s on 16 vCPUs (AMD EPYC).", "relaxations with a learned potential, and not DFT (104 atoms): 20 s on one shared H100.", "checks of the proposed structures with the learned potential PET-MAD and D3(BJ) (104 atoms): 31 s on 8 vCPUs (Intel Xeon).", "search for adsorbed complexes with the learned potential PET-MAD and D3(BJ), 2 runs (116 atoms): 883 to 1,078 s each on 16 vCPUs (AMD EPYC, Intel Xeon).", "single points of a molecule or a capped cluster in HSE06-D3(BJ), ωB97M-V, r²SCAN+rVV10, in a triple-zeta basis, in PySCF, 5 runs (2 to 12 atoms): 10 to 77 s each on 8 vCPUs (AMD EPYC, Intel Xeon).", "CCSD(T) of a molecule or a capped cluster in a triple-zeta basis, with MP2 in a quadruple-zeta one, in PySCF, 4 runs (2 to 12 atoms): 10 to 88 s each on 8 vCPUs (AMD EPYC, Intel Xeon).", "single points of a molecule or a capped cluster in HSE06-D3(BJ), ωB97M-V, r²SCAN+rVV10, in a triple-zeta basis, in PySCF, 5 runs (24 atoms): 121 to 287 s each on 16 vCPUs (AMD EPYC).", "CCSD(T) of a molecule or a capped cluster in a triple-zeta basis, with MP2 in a quadruple-zeta one, in PySCF, 6 runs (12 to 24 atoms): 214 to 3,863 s each on 16 vCPUs (AMD EPYC)."]}